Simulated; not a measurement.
{"material": "amorphous Zr₅₀Ta₂₈Nb₂₂ oxide", "nominal_atomic_percent": {"Nb": 6.77, "O": 69.23, "Ta": 8.62, "Zr": 15.38}, "how_its_cells_were_made": "The learned potential PET-MAD-S 1.6 cooled 6 melts of about 104 atoms (starting temperature 3700 to 4500 K) at 82 to 99 K/ps, with its pressure corrected to DFT's, to 45% of their starting temperature, and then to 300 K in a few ps. VASP, in r²SCAN+rVV10 without spin, then relaxed each glass's atoms and volume at 0 K. Springs kept the hot anions from pairing. So fast a quench leaves more disorder than a real glass has, and the composition may really crystallise or unmix.", "cell": "Number 3 of 6. One cell's values scatter about the glass's.", "atoms_in_the_cell": {"Nb": 7, "O": 72, "Ta": 9, "Zr": 16}, "structure": {"method": "A learned potential's quench, last relaxed in r²SCAN+rVV10 by our DFT code.", "cubic_cell_side_angstrom": 11.12, "positions_angstrom": {"Nb": [[6.94, 3.12, 3.79], [9.39, 6.03, 1.04], [10.88, 8.89, 4.8], [5.93, 3.32, 7.48], [4.85, 0.24, 3.22], [9.92, 2.83, 7.13], [5.43, 1.05, 10.72]], "O": [[7.86, 6.92, 1.21], [10.93, 8.36, 8.59], [0.71, 2.62, 10.2], [2.81, 5.25, 5.78], [9.15, 8.89, 5.12], [8.2, 0.28, 4.72], [4.72, 0.45, 1.07], [5.37, 6.98, 4.71], [2.17, 7.02, 1.28], [10.4, 2.18, 5.24], [6.74, 2.5, 5.56], [7.58, 8.08, 3.29], [8.81, 1.25, 7.19], [2.6, 9.04, 8.66], [2.88, 8.12, 3.6], [10.17, 4.55, 6.01], [6.99, 2.25, 10.61], [0.18, 7.37, 5.94], [10.34, 5.61, 2.69], [2.71, 0.36, 7.12], [9.93, 10.85, 9.79], [10.95, 10.91, 4.42], [5.09, 0.41, 5.01], [6.28, 1.51, 2.93], [5.84, 8.45, 0.06], [9.01, 6.26, 8.88], [2.77, 10.87, 2.96], [0.19, 8.46, 3.06], [2.03, 1.47, 0.82], [0.32, 1.88, 7.58], [5.7, 9.81, 2.73], [10.38, 7.37, 0.23], [4.83, 5.71, 0.98], [6.43, 7.94, 8.26], [10.72, 4.3, 8.42], [11.01, 0.92, 2.12], [7.58, 4.28, 7.41], [8.35, 8.82, 10.47], [0.03, 4.87, 0.32], [0.35, 9.73, 0.45], [8.87, 2.38, 3.09], [3.84, 1.45, 9.62], [6.42, 4.01, 1.95], [2.64, 4.22, 1.0], [3.21, 9.2, 0.48], [8.67, 10.46, 2.1], [9.62, 1.93, 11.04], [2.05, 1.85, 4.92], [5.17, 4.03, 4.04], [8.15, 4.54, 4.09], [1.33, 6.36, 7.94], [7.57, 10.43, 8.26], [6.35, 1.53, 8.05], [8.28, 6.77, 6.52], [0.91, 9.72, 6.31], [8.64, 4.48, 0.11], [3.72, 6.69, 9.44], [4.97, 10.41, 9.38], [4.7, 2.99, 0.44], [3.1, 7.68, 6.38], [8.93, 2.89, 8.91], [2.59, 4.03, 8.91], [5.41, 5.53, 7.33], [7.02, 10.96, 10.74], [1.5, 0.16, 9.64], [3.58, 2.51, 2.95], [3.15, 5.3, 3.3], [5.35, 3.73, 9.19], [6.68, 5.85, 9.9], [0.88, 3.6, 3.19], [4.22, 3.2, 6.62], [6.52, 9.55, 5.97]], "Ta": [[10.25, 8.97, 10.24], [10.23, 3.62, 10.23], [3.06, 10.9, 8.81], [6.62, 9.31, 9.5], [7.18, 6.13, 8.1], [3.57, 6.82, 4.69], [1.55, 8.17, 7.4], [9.38, 0.52, 3.34], [4.46, 4.17, 2.09]], "Zr": [[1.73, 1.55, 2.77], [7.21, 7.94, 5.19], [0.91, 0.72, 6.07], [4.02, 7.39, 0.07], [6.47, 4.22, 10.95], [8.29, 1.0, 9.37], [2.74, 2.95, 10.51], [1.95, 9.05, 1.93], [10.32, 6.1, 7.42], [1.28, 5.33, 1.93], [0.19, 0.75, 0.03], [3.38, 5.46, 7.91], [7.26, 8.97, 1.63], [10.07, 3.88, 4.05], [6.96, 0.31, 6.31], [3.31, 3.49, 4.9]]}}, "density": {"method": "The volume that VASP's r²SCAN+rVV10 gave after the learned potential's quench.", "known_error": "It was 4% from the measured density (root mean square) in 45 oxide glasses and dense films.", "g_per_cm3": 5.91}, "thermal_conductivity": {"method": "Calculated by the harmonic theory of Allen and Feldman, in r²SCAN+rVV10 without spin, by our plane-wave PAW DFT code. That relaxed the cell's atoms again at its volume, to 0.003 eV/Å, and found its force constants by perturbation theory, at 500 eV and Γ. They were interpolated to 4×4×4 wavevectors, with the long-ranged forces of the Born charges. A mode's diffusivity sums its couplings to the others by the heat flux, and we gave that sum's delta function a Gaussian's standard deviation of 1.1 meV, which is four spacings of the lower half of the modes. The modes have Bose–Einstein statistics, and the structure is frozen at every temperature. Anharmonicity, the long free paths of sound waves, any electrons' heat and a film's interfaces are left out.", "known_error": "It usually reads low, and it failed its check on films. For about 55 bulk oxide glasses at room temperature, it gave a median 0.8 of the measured value, and 0.65 to 1.1 for eight in ten. About a quarter of those were measured as diffusivities, which we multiplied by our own heat capacities. For 19 oxide and nitride films the median was 0.8 too, but that range was 0.5 to 1.6, and it predicted the changes between one laboratory's films no better than assuming none. In–Zn and In–Ga–Zn oxides read 0.45 to 0.75, and no oxide of Hf or Zr could be checked. Other temperatures are nearly unchecked, and the cold values can be much lower still, as Si₃N₄'s was at 100 K.", "at_300_k_w_per_m_k": 0.813, "along_x_y_and_z_at_300_k_w_per_m_k": [0.835, 0.799, 0.804], "by_temperature_w_per_m_k": {"100 K": 0.406, "150 K": 0.56, "200 K": 0.672, "250 K": 0.753, "300 K": 0.813, "400 K": 0.889, "500 K": 0.933, "600 K": 0.96}}, "dielectric_response": {"method": "Perturbation theory in r²SCAN+rVV10 by our DFT code, on a shifted 2×2×2 mesh, with the ions' part from the harmonic modes at Γ. One soft mode can dominate that part in a cell.", "known_error": "These weren't themselves checked against measurements. In 356 oxide cells both constants were a median 2% above those of a method in VASP, whose static constant erred by about 25% against measured oxides. That one was 1.6 to 1.8 times too high for five of nine films with much La or Zr, and only 0.4 to 0.6 of the four highest measured constants, those of Nb₂O₅, SrTa₂O₆, LaLuO₃ and a bismuth borate.", "electronic_dielectric_constant": 4.51, "static_dielectric_constant": 19.9, "mean_born_charges_e": {"Nb": 5.4, "O": -2.47, "Ta": 6.01, "Zr": 5.38}}, "run_times": ["r²SCAN+rVV10 relaxation, perturbation theory with a field and Allen–Feldman sums in our DFT code (104 atoms): 711 s on 16 vCPUs (AMD EPYC)."]}